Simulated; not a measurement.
{"formula": "C3H7N11O2", "space_group": "Cc", "property": "relaxed structure and formation energy", "method": {"name": "r²SCAN+rVV10", "program": "dft", "known_error": "On molecular and organic crystals with hydrogen in our tests, none with a Hubbard U, it put 14 formation energies 0.1 eV per atom below their measured enthalpies, and made volumes 5% too small, on average. Its competing phases and elements may have used any of our builds. Put on one zero, their energies agreed within 0.13 meV per atom in nine of ten, but about one magnetic run in fifty ended in another state."}, "notes": ["The hull is built from a list of measured and predicted phases of these elements, in the same method. Most of those were relaxed by a learned potential and then loosely by DFT, which in a few left the potential's cell as it was.", "The formation energy leaves out zero-point energy, which matters with so much hydrogen, and in our tests those of compounds rich in N–H bonds lay 0.06 to 0.19 eV per atom below their measured enthalpies.", "The cohesive energy is relative to free atoms, and not to free molecules.", "An organic compound can lie far above the hull and still keep, since its bonds change only over high barriers.", "The groups are judged by their atoms' distances, and leave out bonds to metals.", "A label such as C1 counts that element's sites, in the structure's order.", "The formation energy is relative to graphite, H₂ molecules, O₂ molecules and N₂ molecules.", "Our list of phases has no other structure of this formula, so none was compared."], "caution": "Some of these results are doubtful; see the notes after them.", "structure": {"cell": {"a": 14.128, "b": 3.52, "c": 17.716, "beta": 108.57}, "sites": [["C", "4a", 0, 0.0058, 0], ["C", "4a", 0.1926, 0.0602, 0.533], ["C", "4a", 0.2285, 0.2157, 0.149], ["H", "4a", 0.03, 0.0146, 0.7469], ["H", "4a", 0.0672, 0.3582, 0.693], ["H", "4a", 0.1126, 0.5068, 0.825], ["H", "4a", 0.3619, 0.4219, 0.9204], ["H", "4a", 0.3661, 0.3338, 0.5086], ["H", "4a", 0.4445, 0.1669, 0.19], ["H", "4a", 0.4931, 0.0254, 0.8197], ["O", "4a", 0.253, 0.3308, 0.8246], ["O", "4a", 0.3663, 0.394, 0.2842], ["N", "4a", 0.0194, 0.2976, 0.7247], ["N", "4a", 0.042, 0.432, 0.289], ["N", "4a", 0.0405, 0.1823, 0.4467], ["N", "4a", 0.0518, 0.1555, 0.0702], ["N", "4a", 0.1356, 0.2102, 0.4637], ["N", "4a", 0.1512, 0.1111, 0.0841], ["N", "4a", 0.205, 0.4058, 0.2068], ["N", "4a", 0.2783, 0.4875, 0.273], ["N", "4a", 0.2914, 0.0656, 0.5644], ["N", "4a", 0.314, 0.1036, 0.136], ["N", "4a", 0.4017, 0.477, 0.4752]], "relaxed_in": "r²SCAN+rVV10", "before_relaxation": {"source": "a measured one from the Crystallography Open Database", "space_group": "Cc", "cell": {"a": 14.265, "b": 3.629, "c": 17.915, "beta": 108.2}, "sites": [["C", "4a", 0, 0.0393, 0], ["C", "4a", 0.1906, 0.0431, 0.5333], ["C", "4a", 0.2261, 0.2236, 0.1479], ["H", "4a", 0.0278, 0.0906, 0.7435], ["H", "4a", 0.054, 0.3603, 0.6934], ["H", "4a", 0.0941, 0.477, 0.8148], ["H", "4a", 0.3707, 0.4723, 0.9289], ["H", "4a", 0.3717, 0.3335, 0.5024], ["H", "4a", 0.4526, 0.1676, 0.194], ["H", "4a", 0.4894, 0.038, 0.8088], ["O", "4a", 0.2486, 0.3552, 0.8233], ["O", "4a", 0.3601, 0.3857, 0.2821], ["N", "4a", 0.0157, 0.316, 0.7232], ["N", "4a", 0.036, 0.4178, 0.2857], ["N", "4a", 0.0402, 0.1429, 0.4462], ["N", "4a", 0.05, 0.1764, 0.0694], ["N", "4a", 0.1335, 0.1819, 0.4636], ["N", "4a", 0.1502, 0.1267, 0.0838], ["N", "4a", 0.201, 0.4084, 0.2052], ["N", "4a", 0.2735, 0.4765, 0.2711], ["N", "4a", 0.2881, 0.0559, 0.5642], ["N", "4a", 0.3106, 0.1114, 0.1361], ["N", "4a", 0.4029, 0.438, 0.4741]]}}, "values": {"formation_energy_eV_per_atom": 0.031, "energy_above_hull_meV_per_atom": 422, "cohesive_energy_eV_per_atom": 4.23, "band_gap_eV": 1.48, "gap_is_direct": false, "least_direct_gap_eV": 1.58, "density_g_per_cm3": 1.82, "volume_Å3_per_atom": 9.08, "magnetic_order": "none", "covalent_groups_of_non_metals_per_formula_unit": {"C3H2N9O2": 1, "N2H5": 1}, "dimensions_of_bonding": 0, "is_polar": true, "nearest_neighbours_Å": {"H–N": 1.02, "O–N": 1.24, "N–N": 1.28, "C–N": 1.32}, "neighbours": {"C1, C2 and C3": "3 N at 1.32 to 1.41 Å", "H1": "1 N at 1.06 Å, facing 1 N at 1.72 Å (N–H···N 175°)", "H2": "1 N at 1.03 Å, facing 1 N at 2.06 Å (N–H···N 141°)", "H3 and H7": "1 N at 1.02 Å, facing 1 O at 2.08 to 2.25 Å (N–H···O 124 to 143°)", "H4": "1 N at 1.02 Å, facing 1 O at 1.92 Å (N–H···O 161°)", "H5 and H6": "1 N at 1.02 to 1.05 Å, facing 1 N at 1.80 to 1.91 Å (N–H···N 176°)", "O1 and O2": "1 N at 1.24 to 1.26 Å", "N1": "3 H (1 at 1.03, 1 at 1.05 and 1 at 1.06 Å) and 1 N at 1.44 Å", "N2": "2 H at 1.02 Å (109° apart) and 1 N at 1.44 Å", "N3, N4, N5, N7, N9 and N10": "1 N at 1.28 to 1.36 Å and 1 C at 1.33 to 1.41 Å (N–N–C 107 to 120°)", "N6": "1 N at 1.36 Å and 2 C at 1.36 and 1.37 Å", "N8": "2 O at 1.24 and 1.26 Å and 1 N at 1.33 Å", "N11": "2 H at 1.02 Å (120° apart) and 1 C at 1.32 Å"}, "lowest_mixture_of_other_formulas": [{"formula": "NH4CH2O2N", "space_group": "Ibam", "share_of_atoms": 0.478, "formation_energy_eV_per_atom": -0.731, "structure_is_from": "the Materials Project"}, {"formula": "N2", "space_group": "P4_2/mnm", "share_of_atoms": 0.348, "formation_energy_eV_per_atom": -0.047, "structure_is_from": "the Materials Project"}, {"formula": "C3H6N6", "space_group": "P2_1/c", "share_of_atoms": 0.109, "formation_energy_eV_per_atom": -0.23}, {"formula": "C", "share_of_atoms": 0.065}], "energy_above_that_mixture_meV_per_atom": 422}, "measured": ["Measured at an unlisted temperature: a = 14.265 Å, b = 3.629 Å, c = 17.915 Å and β = 108.20° (Hu et al., ACS Applied Energy Materials, 2020; COD 4517673). The relaxed volume is 5.2% smaller. In the measured cell, the relaxed fractional coordinates put every atom but H within 0.16 Å of its measured place, and every H within 0.28 Å. A measured place of H is often rough, above all where it was found with X-rays, which hardly see H and put it too near the atom that it is bonded to.", "Measured: volume 9.58 Å³/atom (296 K, diffraction)."], "notes_on_the_results": {"notes": ["DFT reaches this structure both by itself and after a learned potential has taken the relaxation's first steps. No distortion of lower symmetry was looked for, except any that an order of spins or orbitals brings, so the crystal may be unstable against one.", "Its volume ends 5% smaller than in the measured structure from which it began. The calculation leaves out thermal and zero-point expansion.", "The strongest bonds, judged by their lengths, form separate C₃H₂O₂N₉ and N₂H₅ groups, and the shortest contact between those is H–N at 1.72 Å. That joins two of one kind of part, and not parts of different kinds. Between atoms other than H it is O–N at 2.77 Å.", "The relaxed crystal is itself among the listed phases, and the Materials Project or the COD lists a sample in its space group.", "No moments survive from a start with parallel spins.", "The band gap is indirect, from the zone-boundary point k = (0.5, 0.5, −0.5) to the zone-boundary point k = (1, 0, 0). The least direct gap lies at the zone-boundary point k = (0.5, 0.5, −0.5). Here k is in the reciprocal axes of the conventional cell.", "In our tests on crystals of molecules, so narrow a gap in r²SCAN+rVV10 was typically 25 to 40% narrower than HSE06's, which may itself be too narrow."]}, "run_times": {"relaxation_and_ground_state": ["The learned potential PET-MAD, first guess at the structure, which DFT may not use (46 atoms): 40 s on 4 vCPUs (AMD EPYC).", "r²SCAN+rVV10 single point, 2 runs (46 atoms, 40 k-points, spin-polarised): 22 to 39 s each on 16 vCPUs (Intel Xeon).", "r²SCAN+rVV10 relaxation, 4 runs (46 atoms): from 16 s (20 k-points, 10 steps) to 38 s (40 k-points, 13 steps) on 16 vCPUs (AMD EPYC), summing to 89 s.", "r²SCAN+rVV10 single point with band energies, 2 runs (46 atoms, 40 k-points): 16 s (bands at 38 k-points) and 19 s (bands at 60 k-points) on 16 vCPUs (AMD EPYC).", "Together these used 52 vCPU-minutes."]}}